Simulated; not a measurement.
{"formula": "ZrFeIr4Zn2", "space_group": "P4/mmm", "property": "magnetic ground state among collinear orders", "method": {"name": "r²SCAN", "program": "dft", "known_error": "On metals of V to Ni other than oxides and halides in our tests, it told rightly whether a magnet has a net moment or is an antiferromagnet in 82 of 96, made strong magnets' net moments 14% too large on average, and gave moments to 13 of 22 that have no magnetic order. Its competing phases and elements may have used any of our builds. Put on one zero, their energies agreed within 0.13 meV per atom in nine of ten, but about one magnetic run in fifty ended in another state."}, "notes": ["The moments are spins alone, and a site's is that within a sphere whose radius is about 0.4 of its atom's shortest bond.", "The values with spin–orbit coupling rest on a further run, with no atom moved and the spins started along c. All the others leave it out.", "The polarisation is averaged over about 0.1 eV.", "Moments that are too large can reverse the polarisation's sign, as they do in iron.", "r²SCAN puts the magnetic metals Cr, Fe and Co too low in energy beside many of their compounds, so one that has been made can seem unstable, most of all where that element is among its competing phases.", "In our tests r²SCAN made most magnetic metals' net moments too large, a few by over half. A weak moment can be several times too large, and even a large one may not be real."], "caution": "Some of these results are doubtful; see the notes after them.", "values": {"magnetic_order": "ferromagnetic", "kind_of_order_is_decided_in_this_method": true, "net_moment_μB_per_formula_unit": 4.23, "magnetisation_T": 0.42, "site_moments_μB": {"Zr": -0.06, "Fe": 3.4, "Ir": 0.27}, "spin_polarisation_at_fermi_level_percent": 53, "with_spin_orbit": {"sizes_of_spin_moments_μB": {"Fe": 3.39, "Ir": 0.26}, "net_spin_moment_μB_per_formula_unit": 4.25}, "without_it_on_the_same_k_points": {"sizes_of_spin_moments_μB": {"Fe": 3.41, "Ir": 0.27}, "net_spin_moment_μB_per_formula_unit": 4.27}, "list_of_orders": [{"order": "parallel spins", "energy_meV_per_magnetic_atom": 0}, {"order": "spins opposed in none of the Fe–Fe pairs at 4.32 Å and half at 6.22 Å", "energy_meV_per_magnetic_atom": 61}, {"order": "spins opposed in none of the Fe–Fe pairs at 4.32 Å and all at 6.22 Å", "energy_meV_per_magnetic_atom": 85}, {"order": "spins opposed in all of the Fe–Fe pairs at 4.32 Å and none at 6.22 Å", "energy_meV_per_magnetic_atom": 105}]}, "structure": {"cell": {"a": 4.324, "c": 6.217}, "sites": [["Zr", "1a", 0, 0, 0], ["Fe", "1d", 0.5, 0.5, 0.5], ["Ir", "4i", 0, 0.5, 0.2659], ["Zn", "1b", 0, 0, 0.5], ["Zn", "1c", 0.5, 0.5, 0]], "relaxed_in": "r²SCAN", "starting_structure": "a calculated one from the Open Quantum Materials Database"}, "ground_state": {"method": "r²SCAN", "program": "dft", "energy_above_hull_meV_per_atom": 33}, "notes_on_the_results": {"notes": ["By their coarse meshes of k-points, the list's energies can be several meV off.", "This is the lowest state found from eight collinear starts. The list's distances and energies, per Fe, are from rougher runs with fewer k-points, on the structure relaxed from parallel spins. With the full k-points, and relaxed only where that promised a gain, the best other state of short period (spins opposed in none of the pairs at 4.32 Å and all at 6.22 Å) lies 83 meV per Fe higher. An order that turns over less often, as with two layers up and two down, or unevenly, as with one spin in four, lies closer to parallel spins, at +61 meV per Fe in the rougher runs, but isn't counted as the best other state. The list leaves out further states, from +127 up."]}}